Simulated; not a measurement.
{"series": "Adatoms on Ru(0001) with a quarter monolayer of Cl", "what_changes": "the adatom", "about": "These values are gathered from the members' own records, and the series may have further members that aren't given here. A pair of members is compared in the methods that have both. The methods disagree on it if two put it in opposite orders, each by more than any stated margin, and it's otherwise too close to tell if one is within that margin. Signs are counted likewise. A percentage is null where the mean size is within the margin. Agreement between methods doesn't show that they're right.", "quantities": [{"quantity": "adsorption energy, in eV", "methods_and_checks": ["Plane-wave PAW in the DFT code. Sites and paths were searched on a learned potential that was corrected to each member's first method, and were converged in every semilocal one, while any hybrid's values are single points. An adsorption energy is from the clean slab and the free atom, and is negative where the atom binds. Against 26 measured adsorption energies of metal atoms, nearly all on metals, r²SCAN+rVV10's median error is 26% (0.53 eV; always guessing the measured median gives 15%), and it binds too strongly in 21. That misses our mark of 10%."], "members": [{"member": "Co", "note": "Its own record lists a doubt, and the adatom is only metastable on the surface. In r²SCAN+rVV10, PBEsol and RPBE its slab has a lower, reconstructed top layer, from which any adsorption energy counts.", "r²SCAN+rVV10": -3.745, "PBEsol": -4.406, "RPBE": -3.195}, {"member": "Cu", "note": "Its own record lists a doubt. In r²SCAN+rVV10, PBEsol and RPBE its slab has a lower, reconstructed top layer, from which any adsorption energy counts.", "r²SCAN+rVV10": -3.423, "PBEsol": -3.371, "RPBE": -2.561}, {"member": "Mo", "note": "Its own record lists a doubt. In r²SCAN+rVV10, PBEsol and RPBE its slab has a lower, reconstructed top layer, from which any adsorption energy counts.", "r²SCAN+rVV10": -5.189, "PBEsol": -6.092, "RPBE": -5.084}, {"member": "Ru", "note": "Its own record lists a doubt, and the adatom is only metastable on the surface. A rearranged structure has an adsorption energy of -5.10 eV in r²SCAN+rVV10. In r²SCAN+rVV10, PBEsol and RPBE its slab has a lower, reconstructed top layer, from which any adsorption energy counts.", "r²SCAN+rVV10": -4.953, "PBEsol": -5.891, "RPBE": -4.596}, {"member": "W", "note": "Its own record lists a doubt, and the adatom is only metastable on the surface. In r²SCAN+rVV10, PBEsol and RPBE its slab has a lower, reconstructed top layer, from which any adsorption energy counts.", "r²SCAN+rVV10": -6.979, "PBEsol": -7.637}], "agreement": {"margin": 0.02, "all methods": {"on_each_member's_sign": {"agree": 5, "disagree": 0}, "on_each_pair's_order": {"agree": 10, "disagree": 0}}, "PBEsol against r²SCAN+rVV10": {"on_each_member's_sign": {"agree": 5, "disagree": 0}, "on_each_pair's_order": {"agree": 10, "disagree": 0}, "mean_difference": -0.622, "mean_absolute_difference_as_percent_of_the_mean_size": 13.2, "mean_absolute_difference_in_changes_between_members_as_percent_of_their_mean_size": 26.0}, "RPBE against r²SCAN+rVV10": {"on_each_member's_sign": {"agree": 4, "disagree": 0}, "on_each_pair's_order": {"agree": 6, "disagree": 0}, "mean_difference": 0.469, "mean_absolute_difference_as_percent_of_the_mean_size": 10.8, "mean_absolute_difference_in_changes_between_members_as_percent_of_their_mean_size": 37.9}}}, {"quantity": "barrier for hopping, in the easiest direction, in eV", "methods_and_checks": ["Plane-wave PAW in the DFT code. Sites and paths were searched on a learned potential that was corrected to each member's first method, and were converged in every semilocal one, while any hybrid's values are single points. A barrier for hopping is the highest saddle on the lowest route that was found from the adatom's lowest site to a copy of it, less that site's energy. On flat faces, mostly of metals, r²SCAN+rVV10's barriers have a median error of 26% against 87 measurements, which misses our mark of 20%. No strained, capped, alloyed or partly covered metal was among them."], "members": [{"member": "Cu", "note": "Its own record lists a doubt. In r²SCAN+rVV10, PBEsol and RPBE its slab has a lower, reconstructed top layer, from which any adsorption energy counts.", "r²SCAN+rVV10": 0.361, "PBEsol": 0.402, "RPBE": 0.272}, {"member": "Mo", "note": "Its own record lists a doubt. In r²SCAN+rVV10, PBEsol and RPBE its slab has a lower, reconstructed top layer, from which any adsorption energy counts.", "r²SCAN+rVV10": 1.154, "PBEsol": 1.049, "RPBE": 0.923}, {"member": "W", "note": "Its own record lists a doubt, and the adatom is only metastable on the surface. In r²SCAN+rVV10, PBEsol and RPBE its slab has a lower, reconstructed top layer, from which any adsorption energy counts.", "r²SCAN+rVV10": 1.103, "PBEsol": 1.034}], "agreement": {"margin": 0.02, "all methods": {"on_each_member's_sign": {"agree": 3, "disagree": 0}, "on_each_pair's_order": {"agree": 2, "disagree": 0, "too_close_to_tell": 1}}, "PBEsol against r²SCAN+rVV10": {"on_each_member's_sign": {"agree": 3, "disagree": 0}, "on_each_pair's_order": {"agree": 2, "disagree": 0, "too_close_to_tell": 1}, "mean_difference": -0.0443, "mean_absolute_difference_as_percent_of_the_mean_size": 8.2, "mean_absolute_difference_in_changes_between_members_as_percent_of_their_mean_size": 18.4}, "RPBE against r²SCAN+rVV10": {"on_each_member's_sign": {"agree": 2, "disagree": 0}, "on_each_pair's_order": {"agree": 1, "disagree": 0}, "mean_difference": -0.16, "mean_absolute_difference_as_percent_of_the_mean_size": 21.1, "mean_absolute_difference_in_changes_between_members_as_percent_of_their_mean_size": 17.9}}}]}